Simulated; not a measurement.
{"formula": "Au(BF4)F", "space_group": "P4/n", "property": "refractive index and optical absorption", "method": {"name": "r²SCAN by independent particles, moved to HSE06's gap, without excitons, local fields, phonons or spin–orbit coupling", "program": "dft", "known_error": "We have no test on magnets, and in our tests on 54 other crystals with direct gaps over 1.2 eV, it missed the refractive index measured below the gap by 3% on average."}, "notes": ["Spin–orbit coupling, which is left out, narrows the band gap by an estimated 0.17 eV, and may move the onsets by as much.", "The onsets share the error of HSE06's gap. We have no test on such magnets, and in our tests on 44 magnetic insulators of 3d metals HSE06 missed the measured gap by 0.7 eV on average.", "The remaining notes are on the crystal's structure and ground state.", "With spin–orbit coupling a gap in r²SCAN is usually too narrow, so it needn't be nearer the real one than the gap without.", "r²SCAN can choose the wrong magnetic order, or give one to a crystal that really has none."], "caution": "Some of these results are doubtful; see the notes after them.", "values": {"refractive_index_at_long_wavelengths": 1.93, "electronic_permittivity": 3.73, "refractive_index_at_589_nm": 2.38, "refractive_index_at_589_nm_by_polarisation": {"across c": 1.56, "along c": 3.47}, "birefringence_at_long_wavelengths": 1.018, "birefringence_at_589_nm": 1.91, "abbe_number": null, "onset_of_direct_absorption_at_1_per_μm_eV": 2.66, "onset_above_band_gap_eV": 0.08, "onset_of_direct_absorption_at_10_per_μm_eV": 2.66, "direct_absorption_at_589_nm_per_μm": 0, "efficiency_of_an_ideal_solar_cell_0.5_μm_thick_by_direct_absorption_percent": 9.1}, "structure": {"origin_choice": 2, "cell": {"a": 6.693, "c": 4.079}, "sites": [["Au", "2c", 0.25, 0.25, 0.1644], ["B", "2a", 0.25, 0.75, 0], ["F", "2c", 0.25, 0.25, 0.6645], ["F", "8g", 0.1017, 0.6628, 0.8034]], "relaxed_in": "r²SCAN", "starting_structure": "a guess, made by putting other elements into another crystal's structure, and relaxing or resizing it with learned potentials"}, "ground_state": {"method": "r²SCAN", "program": "dft", "energy_above_hull_meV_per_atom": 34, "magnetic_order": "antiferromagnetic"}, "notes_on_the_results": {"notes": ["Every transition is moved up by 1.69 eV, which makes the least direct gap 2.66 eV, as in HSE06. The band gap in HSE06 is 2.59 eV, and without phonons nothing is absorbed between the two.", "The transition across r²SCAN's least direct gap is weak: its Kane energy 2|p|²/m is 0.83 eV, as a mean over polarisations (0.00 across c and 2.5 along c). Several states lie at each end, and the Kane energy is summed over those at one end. No transition at that point up to 3.0 eV higher has a mean Kane energy of 1 eV. But absorption is strong just above that gap, so the transition across the least direct gap doesn't describe the edge.", "Up to 10 eV, the mean ε₂, smoothed by 0.1 eV, has peaks of 16 at 2.7 eV, 1.0 at 5.3 eV, 1.7 at 6.4 eV and 0.75 at 9.2 eV.", "The mean index rises by 1.2958 from 656 to 486 nm, for an Abbe number of 1.1, which doesn't count, since the crystal absorbs at or near those wavelengths.", "Sunlight (AM1.5G) offers 5.2 mA/cm² above the band gap of 2.59 eV, of which a film 500 nm thick on a mirror, with no reflection at its front, absorbs 4.3 by direct transitions. With only the radiative loss of a perfect absorber with that gap, a film's efficiency would be 9.1%. That is as uncertain as the absorption near the edge.", "The shift exceeds the gap that it corrects, so the strength of the absorption near the edge is uncertain. Where that absorption is strong, the index is uncertain too, even at long wavelengths. In a magnet one shift for all transitions is crude, and those within an ion's own shell, which colour many such crystals, are missing. Local fields, which are strong in a molecule or a molecular ion, would lower the index most along its bonds, and can halve the birefringence. If p, d or f levels of Au form a band edge, spin–orbit coupling mixes them, which can brighten a weak or forbidden transition, though not one that parity forbids.", "The remaining notes are on the crystal's structure and ground state.", "Without a U, the gap in r²SCAN of a compound with moments on an open d shell can be several times too narrow."]}, "run_times": {"this_property": ["HSE06 single point with band energies (28 atoms, 3×3×3 k-mesh, bands at 10 k-points, spin-polarised): 67 s on 16 vCPUs (AMD EPYC).", "r²SCAN single point with independent-particle optics (28 atoms, 96 k-points, 48-point k-mesh for the optics, 195 bands, k·p interpolation between the k-points, spin-polarised): 59 s on 16 vCPUs (AMD EPYC).", "r²SCAN single point with independent-particle optics (28 atoms, 96 k-points, 1 k-point for the optics, 36 empty bands, spin-polarised): 39 s on 16 vCPUs (AMD EPYC).", "Together these used 44 vCPU-minutes."]}}